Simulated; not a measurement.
{"formula": "ZnP2", "space_group": "P4_32_12", "property": "elastic stiffness", "method": {"name": "r²SCAN, from the stresses under strains of about 1% with the atoms relaxed, at 0 K", "program": "dft", "known_error": "In our tests of r²SCAN on semiconductors and insulators without moments, the bulk modulus was typically 6% from the measured one (167 crystals), and the shear modulus 4%, mostly too high (57)."}, "notes": ["The constants are the independent ones, in Voigt's notation, with x along a and y in the plane of a and b.", "The first three moduli are a polycrystal's, as Hill's means of Reuss's and Voigt's bounds, and they give the sound speeds and the Debye temperature. The hydrostatic bulk modulus is a single crystal's, in the limit of zero pressure. The minimum conductivity is Cahill's estimate of what vibrations alone would carry in the same solid fully disordered, at high temperature, and isn't the crystal's.", "An elastically stable crystal can still have unstable vibrations.", "The remaining notes are on the crystal's structure and ground state.", "The gap in r²SCAN is typically 20 to 30% too narrow, by our tests."], "structure": {"cell": {"a": 5.059, "c": 18.43}, "sites": [["Zn", "8b", 0.1373, 0.3456, 0.1991], ["P", "8b", 0.0087, 0.0178, 0.374], ["P", "8b", 0.1808, 0.6967, 0.441]], "relaxed_in": "r²SCAN", "starting_structure": "a measured one from the Crystallography Open Database"}, "values": {"bulk_modulus_GPa": 77.3, "shear_modulus_GPa": 47.5, "young_modulus_GPa": 118, "poisson_ratio": 0.24, "elastically_stable": true, "elastic_constants_GPa": {"C11": 126, "C12": 56.1, "C13": 49.0, "C33": 134, "C44": 49.1, "C66": 67.0}, "density_g_per_cm3": 3.59, "hydrostatic_bulk_modulus_GPa": 77.3, "bulk_modulus_bounds_GPa": [77.3, 77.3], "shear_modulus_bounds_GPa": [46.4, 48.6], "universal_anisotropy_index": 0.23, "bulk_over_shear_modulus": 1.63, "young_moduli_along_x_y_z_GPa": [95.2, 95.2, 108], "linear_compressibilities_along_x_y_z_per_TPa": [4.33, 4.33, 4.28], "longitudinal_sound_speed_km_per_s": 6.26, "transverse_sound_speed_km_per_s": 3.64, "mean_sound_speed_km_per_s": 4.04, "debye_temperature_K": 446, "minimum_lattice_thermal_conductivity_W_per_m_K": 1.0}, "measured": ["The measured bulk modulus is 63.6 GPa, by ultrasound, on a single crystal (quoted by Rajpurohit and Sharma, Multidisciplinary Research Journal, 2026).", "The measured isotropic shear modulus is 39.3 GPa, by ultrasound, on a single crystal (quoted by Rajpurohit and Sharma, Multidisciplinary Research Journal, 2026).", "The measured elastic constants are C₁₁ = 102.1 GPa, C₁₂ = 30.8 GPa, C₃₃ = 115.7 GPa, C₄₄ = 42.9 GPa and C₆₆ = 52.1 GPa, by ultrasound, on a single crystal (quoted by Rajpurohit and Sharma, Multidisciplinary Research Journal, 2026).", "Crystals usually soften as they warm, so a modulus that is measured at room temperature tends to lie below the true one at 0 K.", "Measured: C12 30.76 GPa (single crystal, ultrasonic velocities).", "Measured: Debye temperature 465 K (α).", "Measured: bulk modulus 62.91 GPa (listed as experimental).", "Measured: density 3.51 g/cm³ (tetragonal)."], "ground_state": {"method": "r²SCAN", "program": "dft", "energy_above_hull_meV_per_atom": 0, "magnetic_order": "none"}, "run_times": {"this_property": ["r²SCAN relaxation in a fixed cell for the elastic constants, 5 runs (24 atoms, 36 k-points): from 25 s (2 steps) to 1.7 min (5 steps) on 16 vCPUs, summing to 4.0 min."]}}